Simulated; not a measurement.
{"formula": "Ga2Si2O7", "space_group": "P2_1/c", "property": "point defect", "of": {"defect": "Si on Ga's site"}, "method": {"name": "r²SCAN supercell at one k-point, searched from several starting structures in PBEsol, corrected for its size, and set against HSE06's band edges", "program": "VASP 6.6.1, with our DFT code for the band edges and the permittivity, and pydefect 0.10.1 for the correction"}, "notes": ["Charges from +1 to −1 were calculated, in a supercell of 88 atoms whose images lie 9.9 Å apart. There, at one mean-value k-point, away from Γ, VASP relaxed twelve defect structures with PBEsol, and then, with r²SCAN, the best at each charge that the defect held. A relaxation stops, often at its first step in the second functional, once it is predicted to gain under 4 meV more in the first or 8 meV in the second, and that gain is counted. One that runs out of steps may have up to 50 meV left. The size correction (after Kumagai and Oba) uses a static permittivity of 6.6 to 10.4 by axis.", "The remaining notes are on the crystal's structure and ground state.", "The gap in r²SCAN is typically 20 to 30% too narrow, by our tests."], "caution": "Some of these results are doubtful; see the notes after them.", "values": {"host_band_gap_eV": 5.83, "stable_charges": [1, 0], "further_charges_may_be_stable": true, "transition_levels": [{"charges": "+1/0", "above_valence_band_eV": 4.64, "below_conduction_band_eV": 1.19, "kind": "electron localised at the defect"}], "formation_energy_with_fermi_level_at_valence_band_top_eV": {"+1": -2.46, "0": 2.18}, "formation_energy_with_fermi_level_in_mid_gap_eV": 0.46, "growth_for_these_energies": {"favours_the_defect": "most", "chemical_potentials_from_elements_at_0_K_eV": {"Si": -2.35, "Ga": -0.18}, "in_equilibrium_with": ["the phases into which the crystal would decompose, in its place", "solid Ga₂O₃ from the Materials Project", "solid SiO₂ from the Materials Project", "solid GaO from our own calculations"]}, "opposite_growth": {"chemical_potentials_from_elements_at_0_K_eV": {"Si": -6.86, "Ga": -3.57}, "in_equilibrium_with": ["the phases into which the crystal would decompose, in its place", "O₂ gas at 1000 K and 1 bar", "solid Ga₂O₃ from the Materials Project", "solid SiO₂ from the Materials Project"], "adds_to_formation_energy_eV": 1.13}, "unpaired_electrons": {"+1": 0, "0": 1}, "capture_of_a_carrier": {"charge_before": 0, "captures": "hole", "zero_phonon_line_eV": 4.64, "relaxation_energy_eV": 1.99, "mean_phonon_energy_meV": 55, "huang_rhys_factor": null, "classical_barrier_to_nonradiative_capture_eV": 0.88, "emission_peak_if_radiative_eV": 2.65, "emission_width_at_300_K_eV": 0.88}}, "structure": {"cell": {"a": 4.74, "b": 9.414, "c": 5.525, "beta": 102.31}, "sites": [["Ga", "4e", 0.3486, 0.1823, 0.6462], ["Si", "4e", 0.152, 0.6014, 0.3321], ["O", "2a", 0, 0, 0], ["O", "4e", 0.1029, 0.2091, 0.3102], ["O", "4e", 0.2991, 0.5085, 0.1506], ["O", "4e", 0.4044, 0.7018, 0.502]], "relaxed_in": "r²SCAN", "starting_structure": "a calculated one from the Alexandria database"}, "ground_state": {"method": "r²SCAN", "program": "our DFT code", "energy_above_hull_meV_per_atom": 32, "magnetic_order": "none"}, "notes_on_the_results": {"notes": ["Aligned by the mean electrostatic potential, HSE06's valence-band top lies 0.87 eV below r²SCAN's, and its conduction-band bottom 0.35 eV above r²SCAN's, whose gap is 4.61 eV with the supercell's settings. Unless it is said below, a deep level stays put while those edges move, so its depth changes by that edge's shift.", "At the level (+1/0) the electron is localised on a single Ga (one with 5 O neighbours). Its energy is taken from the orbital that it fills, in the distorted cell with that orbital empty, since r²SCAN would spread it out, and moves with the conduction-band bottom from r²SCAN to HSE06. It isn't known whether the defect can turn negative, since no starting structure put a second electron into the first one's distortion.", "At a charge of +1, it has 5 O at 1.64 to 1.91 Å, where Ga had 5 O at 1.81 to 2.05 Å. At a charge of 0 the defect has the localised electron. 54% of its orbital is on one Ga, with 24% in all on two O nearby. The Ga's 5 bonds to O, of 1.80 to 2.20 Å, lengthen by between 0.05 and 0.92 Å. The Ga moves 0.74 Å relative to those neighbours. Another bond of 1.91 Å, between one O and one Si, lengthens by 0.38 Å.", "These energies put the crystal 32 meV per atom above its competing phases of other formulas, so it is taken as level with them, which narrows the chemical potentials' range or fixes them.", "At a charge of 0 the defect can capture a hole from the valence-band top, which frees 4.64 eV. The atoms then move, by 8.7 amu^½ Å in mass-weighted distance, and give 1.99 eV to phonons, so the emission peaks at 2.65 eV. Of that relaxation, 0.35 eV is the correction for the cell's size, mostly for the ions' polarisation beyond it. The motion and its forces are only those within the cell. By the forces that set off that motion, the phonons' mean energy is 55 meV, and so the Huang–Rhys factor is 36. That makes the band 0.78 eV wide at half its height in the cold, and 0.88 eV at 300 K. The two states' parabolas cross 0.88 eV up, which is the classical barrier to capture without light. Any error in HSE06's gap passes into these energies. Stiff modes rule the phonons' mean energy, and far softer ones the atoms' motion, so that Huang–Rhys factor can't be trusted. The hole is taken from its band's edge, though by this method it first traps itself in this crystal, by 1.10 eV, which would lower the zero-phonon line by as much. In our tests in GaN, this method's emission peaks were 0.15 to 0.9 eV too low.", "With the Fermi level at the valence-band top, the formation energy is 9.67 eV at a charge of −1. By these runs that charge is never stable, and in a larger cell the defect may not keep it.", "O₂ is taken as no richer than at 1000 K and 1 bar, and all else is at 0 K. With the Fermi level less than 2.46 eV above the valence-band top its energy is below zero, so it would form until it had pushed the Fermi level back.", "Only the nearest neighbours are listed, so longer bonds may be left out. HSE06 often makes so wide a gap too narrow, by a few tenths of an eV or, in the widest, by over 2 eV, so levels may lie further from one edge or both than is given, and one just inside the true gap may be missed. The edges' error also passes into the formation energies of charged states, and of those with a shallow or localised carrier.", "The remaining notes are on the crystal's structure and ground state.", "Learned potentials relaxed some other structures of this formula and put them higher, and DFT didn't calculate them, so one may still be lower."], "on_the_method": {"known_error": "This sort of defect wasn't checked systematically, but donors' levels deeper than 0.1 eV were 0.4 eV from measured ones on average, and anion vacancies' 0.6 eV; formation energies were 0.5 eV off for Schottky and Frenkel pairs, nearly all in halides, and a like calculation of neutral oxygen vacancies was 0.8 eV off."}}, "run_times": {"this_property": ["Our DFT code, r²SCAN single point (22 atoms, 40 k-points): 8 s on 4 vCPUs (Intel Xeon 6975P-C).", "Our DFT code, HSE06 single point with band energies (22 atoms, 24 k-points, bands at 3 k-points): 76 s on 16 vCPUs (AMD EPYC).", "Our DFT code, r²SCAN single point with band energies (22 atoms, 90 k-points, bands at 4 k-points): 5 s on 16 vCPUs (AMD EPYC).", "Our DFT code, r²SCAN DFPT Γ-point phonons, permittivity and Born charges with their ground state (22 atoms, 40 k-points, further k-points of its own for the field's response): 28 s on 16 vCPUs (AMD EPYC).", "pydefect, finite-size charge corrections, 18 runs: 2 to 4 s each on 4 vCPUs, summing to 44 s.", "Its runs, timed or not, include those on the perfect crystal, and any on an element, but not those behind its hull of competing phases."]}}